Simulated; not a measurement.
{"formula": "CuSeS", "space_group": "P2/m", "property": "plasma frequency and Fermi velocity", "method": {"name": "r²SCAN", "program": "The DFT code and BoltzTraP2 26.3.1", "known_error": "In our tests on 28 metals, its plasma frequencies missed the measured ones by 13% in the median and were mostly too high, most of all in the magnets Fe and FeSn, at 1.7 and 2.6 times the measured."}, "notes": ["BoltzTraP2 interpolated the bands from 497 irreducible k-points. The sums over the Fermi surface are at 300 K, without spin–orbit coupling. The plasma frequency is Drude's, unscreened. All electrons are taken to have one mean free path λ, which isn't calculated. Correlations that make electrons heavier are left out."], "structure": {"cell": {"a": 4.843, "b": 3.679, "c": 6.088, "beta": 90.13}, "sites": [["Cu", "1a", 0, 0, 0], ["Cu", "1h", 0.5, 0.5, 0.5], ["Se", "2m", 0.1879, 0, 0.383], ["S", "2n", 0.3289, 0.5, 0.9013]], "relaxed_in": "r²SCAN", "starting_structure": "a calculated one from the Open Quantum Materials Database"}, "values": {"plasma_frequency_eV": 4.67, "rms_fermi_velocity_1e5_m_per_s": 5.82, "resistivity_times_mean_free_path_1e-16_ohm_m2": 13.4, "lowest_plasma_frequency_eV": 4.04, "highest_plasma_frequency_eV": 5.26, "resistivity_times_mean_free_path_along_best_axis_1e-16_ohm_m2": 10.8, "resistivity_times_mean_free_path_along_worst_axis_1e-16_ohm_m2": 16.7}, "ground_state": {"method": "r²SCAN", "program": "dft", "energy_above_hull_meV_per_atom": 56, "magnetic_order": "none"}, "notes_on_the_results": {"notes": ["The plasma frequency is 5.26 eV along a, 4.62 along b and 4.04 along c, with a root mean square of 4.67. On their own k-mesh, these sums have 0.45 states per eV and atom at the Fermi level.", "The resistivity times λ is 10.8 × 10⁻¹⁶ Ω m² along a, 14.1 along b and 16.7 along c, with a harmonic mean of 13.4."]}, "run_times": {"this_property": ["r²SCAN single point with band energies (6 atoms, 400 k-points, bands at 189 k-points): 21 s on 4 vCPUs (Intel Xeon).", "r²SCAN single point with band energies, 2 runs (6 atoms, 400 k-points): 6 s (bands at 320 k-points) and 14 s (bands at 497 k-points) on 16 vCPUs.", "BoltzTraP2, band interpolation and Boltzmann transport, 2 runs (6 atoms, 3 bands): 5 s (497 irreducible k-points) and 6 s (189 irreducible k-points) on 4 vCPUs (AMD EPYC).", "Together these used 7.5 vCPU-minutes."]}}